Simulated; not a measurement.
{"formula": "NdGaO3", "space_group": "Pnma", "property": "the optical frequencies, with the atoms that move in each", "method": {"name": "lattice dynamics at Γ, starting from the crystal as relaxed in r²SCAN0", "program": "our DFT code", "run_in": "r²SCAN0", "as_run": ["Our DFT code calculated the vibrations at Γ by perturbation theory in r²SCAN0, for the relaxed crystal. The force constants come from a coarser k-mesh than usual, and are corrected by the change that r²SCAN shows between the two."], "in_general": "The harmonic frequencies at the zone centre of the primitive cell are calculated in the ground state's own method and magnetic order, for a metal or an insulator. They leave out the longitudinal shift, anharmonicity and the rest of the zone, so they can't show that a crystal is stable. Against 15 or more crystals' measurements, r²SCAN's and HSE06's highest frequency was typically 2 or 3% off, more if soft. Our DFT code gives the force constants, or VASP the forces on displaced atoms, from which our own scripts take them. The scripts impose the crystal's symmetry and the acoustic sum rule, and find the modes.", "caveats": ["Our PAW files hold the 4f electrons of Nd in the core, as those of a trivalent ion, so its 4f moments and levels are left out unless a method treats that shell by name."]}, "notes": ["Our DFT code calculated the vibrations at Γ by perturbation theory in r²SCAN0, for the relaxed crystal. The force constants come from a coarser k-mesh than usual, and are corrected by the change that r²SCAN shows between the two."], "structure": {"cell": {"a": 5.477, "b": 7.668, "c": 5.403}, "sites": [["Nd", "4c", 0.0429, 0.25, 0.4899], ["Ga", "4a", 0, 0, 0], ["O", "4c", 0.4831, 0.25, 0.5779], ["O", "8d", 0.2127, 0.5417, 0.7133]], "relaxed_in": "r²SCAN0", "starting_structure": "a measured one from the Crystallography Open Database"}, "values": {"lowest_optical_vibration_at_Γ_in_cm⁻¹": 97, "highest_vibration_at_Γ_without_the_longitudinal_shift_in_cm⁻¹": 736}, "notes_on_the_results": {"notes": ["Optical vibrations at Γ in cm⁻¹, each with the element that has the largest share of its kinetic energy: 97 (90% Nd), 101 (92% Nd), 115 (98% Nd), 123 (79% Nd), 125 (77% Nd), 152 (99% Nd), 154 (89% Nd), 161 (100% Nd), 173 (76% Ga), 177 (75% Ga), 179 (91% Nd), 183 (42% Nd), 184 (42% Ga), 185 (43% Nd), 205 (96% Ga), 208 (98% O), 234 (83% O), 234 (100% O), 250 (74% Ga), 265 (70% Ga), 283 (51% O), 285 (68% Ga), 293 (60% O), 297 (59% O), 306 (67% Ga), 306 (58% Ga), 310 (100% O), 310 (61% Ga), 317 (72% Ga), 331 (74% O), 352 (98% O), 353 (99% O), 360 (84% O), 368 (78% O), 370 (95% O), 373 (90% O), 385 (99% O), 393 (87% O), 420 (100% O), 422 (100% O), 426 (100% O), 450 (88% O), 472 (100% O), 474 (95% O), 482 (100% O), 493 (100% O), 545 (100% O), 559 (87% O), 573 (96% O), 579 (97% O), 593 (97% O), 601 (98% O), 608 (98% O), 625 (98% O), 656 (98% O), 705 (100% O), 736 (100% O). In a polar crystal these are the transverse frequencies.", "Each element's frequency in cm⁻¹, if one of its atoms moved in every primitive cell, all in step, with the other atoms held, as a root mean square over sites and directions: Nd 156, Ga 267 and O 454. The root mean square of all the frequencies at Γ, with the three acoustic ones as zero, is 378 cm⁻¹."]}, "run_times": {"this_calculation": ["Our DFT code, r²SCAN0 DFPT Γ-point phonons with their ground state (20 atoms, 3×3×3 k-mesh): 32 min on 16 vCPUs (Intel Xeon).", "Our DFT code, r²SCAN DFPT Γ-point phonons with their ground state, 2 runs (20 atoms): 86 s (3×3×3 k-mesh) and 1.9 min (36 k-points) on 16 vCPUs (AMD EPYC).", "Together these used 9.3 vCPU-hours."]}}